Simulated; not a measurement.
{"formula": "NaGeVSe3", "space_group": "P2_1/m", "property": "electric field gradients and quadrupole couplings", "method": {"name": "r²SCAN+rVV10", "program": "dft", "known_error": "In our tests on 74 crystals, none a known magnet or with a U, 83 quadrupole couplings lay typically 10% from the measured ones, but small ones can be far off, and in four salts with nearly degenerate d orbitals Fe's Mössbauer splittings were mostly 1.6 to 3 times too large."}, "notes": ["The gradients are for atoms at rest. Vzz is the tensor's principal value of largest size. A coupling is the size of eQVzz/h, for the isotope's tabulated quadrupole moment Q (Stone, IAEA, INDC(NDS)-0833, 2021). A site's number counts its element's sites in the structure's order.", "The gradients are those of the magnetic state, whose order, uneven filling of the orbitals or slight distortion can give a site a gradient or an asymmetry that the structure's symmetry forbids. Where it makes a site's atoms differ, the largest is given. An NQR line leaves out the hyperfine field of that order, which would split it.", "The remaining notes are on the crystal's structure and ground state.", "r²SCAN+rVV10 can choose the wrong magnetic order, or give one to a crystal that really has none."], "caution": "The crystal's structure or ground state is in some doubt; see the notes after the results.", "structure": {"cell": {"a": 7.017, "b": 3.779, "c": 10.557, "beta": 102.7}, "sites": [["Na", "2e", 0.0565, 0.25, 0.1814], ["Ge", "2e", 0.3846, 0.25, 0.5578], ["V", "2e", 0.5399, 0.25, 0.1297], ["Se", "2e", 0.2581, 0.25, 0.942], ["Se", "2e", 0.6298, 0.25, 0.7646], ["Se", "2e", 0.7955, 0.25, 0.3592]], "relaxed_in": "r²SCAN+rVV10", "starting_structure": "a calculated one from the Open Quantum Materials Database"}, "values": {"sites": {"Na": {"Vzz_1e21_V_per_m2": -0.62, "asymmetry": 0.74, "Vzz_axis": "along a", "isotope": "23Na", "quadrupole_coupling_size_MHz": 1.57, "highest_NQR_line_MHz": 0.852}, "Ge": {"Vzz_1e21_V_per_m2": -8.57, "asymmetry": 0.05, "isotope": "73Ge", "quadrupole_coupling_size_MHz": 40.6, "highest_NQR_line_MHz": 6.77}, "V": {"Vzz_1e21_V_per_m2": 3.01, "asymmetry": 0.35, "isotope": "51V", "quadrupole_coupling_size_MHz": 3.78, "highest_NQR_line_MHz": 0.8}, "Se1": {"Vzz_1e21_V_per_m2": -4.02, "asymmetry": 0.27}, "Se2": {"Vzz_1e21_V_per_m2": 13.3, "asymmetry": 0.28}, "Se3": {"Vzz_1e21_V_per_m2": -13.9, "asymmetry": 0.62}}}, "ground_state": {"method": "r²SCAN+rVV10", "program": "dft", "energy_above_hull_meV_per_atom": 35, "magnetic_order": "ferromagnetic", "kind_of_order_is_decided_in_this_method": false}, "notes_on_the_results": {"notes": ["The remaining notes are on the crystal's structure and ground state.", "The magnetic order is undecided, since the lowest states are too close to rank with confidence.", "Calculated moments can open a gap as narrow as this crystal's in one that is really a metal, as r²SCAN's do in TaSe₂, though a real gap may also be wider."]}, "run_times": {"this_property": ["r²SCAN+rVV10 single point with electric field gradients (12 atoms, 144 k-points, spin-polarised): 53 s on 16 vCPUs (Intel Xeon)."]}}